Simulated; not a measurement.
{"formula": "K3NaMg2Sn2", "space_group": "Pm", "property": "effective masses", "method": {"name": "r²SCAN without spin–orbit coupling or phonons, as the bare bands' conductivity masses, averaged over each edge's carriers at 300 K", "program": "The DFT code and BoltzTraP2 26.3.1", "known_error": "In our tests against HSE06 with spin–orbit coupling, r²SCAN's mean masses were 8% off for the electrons of 12 semiconductors and 13% off for the holes of nine, which were mostly too light."}, "notes": ["A carrier's mass is the harmonic mean over directions.", "The distance to the next band is the least at one k-point, among the states within 0.1 eV of the edge.", "Coordinates of k are in the reciprocal axes of the conventional cell."], "caution": "The crystal's structure or ground state is in some doubt; see the notes after the results.", "values": {"electron_mass_mₑ": 0.39, "electron_masses_by_direction_mₑ": {"along b": 0.2, "at 6° from [10−1]": 0.56, "at 6° from [101]": 1.3}, "electron_density_of_states_mass_mₑ": 0.58, "effective_density_of_conduction_states_at_300_K_per_cm3": 1.1e+19, "conduction_bottom_at": "near k = (0.03, 0, 0.06)", "distance_to_the_next_conduction_band_eV": 0.17, "hole_mass_mₑ": 0.83, "hole_masses_by_direction_mₑ": {"at 7° from [10−1]": 0.45, "along b": 0.9, "at 7° from [101]": 3.6}, "hole_density_of_states_mass_mₑ": 1.1, "effective_density_of_valence_states_at_300_K_per_cm3": 2.9e+19, "valence_top_at": "zone-boundary point k = (0.5, 0, −0.5)", "distance_to_the_next_valence_band_eV": 0.28}, "structure": {"cell": {"a": 6.901, "b": 6.348, "c": 6.935, "beta": 101.44}, "sites": [["K", "1a", 0, 0, 0], ["K", "1a", 0.3539, 0, 0.6706], ["K", "1b", 0.0771, 0.5, 0.3973], ["Na", "1b", 0.7026, 0.5, 0.7195], ["Mg", "2c", 0.5476, 0.2499, 0.2058], ["Sn", "1a", 0.8042, 0, 0.4708], ["Sn", "1b", 0.2997, 0.5, 0.9339]], "relaxed_in": "r²SCAN", "starting_structure": "a calculated one from the Open Quantum Materials Database"}, "ground_state": {"method": "r²SCAN", "program": "dft", "energy_above_hull_meV_per_atom": 38, "magnetic_order": "none"}, "notes_on_the_results": {"notes": ["The remaining notes are on the crystal's structure and ground state.", "In r²SCAN, a gap as narrow as this crystal's is often half the real one, or less."]}, "run_times": {"this_property": ["r²SCAN single point with band energies, 2 runs (8 atoms, 90 k-points): 17 s (bands at 1 k-point) and 25 s (bands at 55 k-points) on 4 vCPUs (Intel Xeon).", "r²SCAN single point with band energies, 5 runs (8 atoms, 90 k-points): from 11 s (bands at 235 k-points) to 34 s (bands at 320 k-points) on 16 vCPUs, summing to 1.8 min.", "BoltzTraP2, band interpolation and Boltzmann transport (8 atoms, 4 bands, 782 irreducible k-points): 28 s on 4 vCPUs (AMD EPYC).", "Together these used 34 vCPU-minutes."]}}